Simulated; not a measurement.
{"formula": "C13H16O2", "space_group": "C2", "property": "Bader charges", "method": {"name": "r²SCAN+rVV10, with Bader's analysis of the density", "program": "our DFT code", "known_error": "In our tests on over 100 crystals, our DFT code's and VASP's mean charges of an element differed by 0.01 e in the median, and by about 0.3 e at most, in perchlorates, where our DFT code's match a calculation with all the electrons."}, "notes": ["Sites are numbered by element in the order of the structure's list, and are given only where an element's atoms differ by 0.05 e or more.", "A Bader charge is not an oxidation state: in a salt it's usually smaller, and in an alloy it also counts how the atoms share the space.", "Our own script averages the atoms' charges, and gives any maximum of the density on a bond between two like atoms of a non-metal or metalloid to those atoms.", "The remaining notes are on the crystal's structure and ground state.", "In a crystal of molecules, the gap in r²SCAN+rVV10 was typically 35 to 45% narrower than by G₀W₀ in our tests."], "values": {"mean_charges_e": {"C": 0.1, "H": 0.07, "O": -1.2}, "charges_of_unlike_sites_e": {"C1": 0.02, "C2": 0.03, "C3": 0.01, "C4": -0.05, "C5": -0.03, "C6": -0.04, "C7": -0.05, "C8": -0.01, "C9": -0.03, "C10": 1.0, "C11": -0.04, "C12": 0.57, "C13": -0.05, "H1": 0.0, "H2": 0.02, "H3": -0.01, "H4": -0.01, "H5": 0.02, "H6": 0.0, "H7": 0.04, "H8": 0.06, "H9": 0.07, "H10": 0.04, "H11": 0.02, "H12": 0.07, "H13": 0.04, "H14": 0.07, "H15": 0.63, "H16": 0.02}, "mean_basin_volumes_Å3": {"C": 9.3, "H": 6.5, "O": 16.3}}, "structure": {"cell": {"a": 20.804, "b": 5.479, "c": 10.22, "beta": 112.92}, "sites": [["C", "4c", 0.0193, 0, 0.2141], ["C", "4c", 0.0439, 0.0376, 0.374], ["C", "4c", 0.064, 0.807, 0.1827], ["C", "4c", 0.1157, 0.4787, 0.8211], ["C", "4c", 0.1218, 0.1042, 0.4417], ["C", "4c", 0.131, 0.4897, 0.9662], ["C", "4c", 0.1376, 0.6639, 0.7548], ["C", "4c", 0.1411, 0.8818, 0.2413], ["C", "4c", 0.1684, 0.6859, 0.047], ["C", "4c", 0.1662, 0.9309, 0.3986], ["C", "4c", 0.174, 0.8618, 0.8348], ["C", "4c", 0.1876, 0.6987, 0.2054], ["C", "4c", 0.1891, 0.8732, 0.9796], ["H", "4c", 0.0138, 0.1809, 0.3987], ["H", "4c", 0.0356, 0.945, 0.83], ["H", "4c", 0.0231, 0.1726, 0.163], ["H", "4c", 0.0348, 0.8695, 0.4224], ["H", "4c", 0.0473, 0.7758, 0.0689], ["H", "4c", 0.0586, 0.6322, 0.2297], ["H", "4c", 0.0878, 0.3221, 0.7607], ["H", "4c", 0.1152, 0.3425, 0.0179], ["H", "4c", 0.1293, 0.2845, 0.4031], ["H", "4c", 0.1274, 0.6529, 0.6424], ["H", "4c", 0.1413, 0.1116, 0.5575], ["H", "4c", 0.1448, 0.0592, 0.1944], ["H", "4c", 0.1921, 1.006, 0.7854], ["H", "4c", 0.2187, 1.0265, 0.0413], ["H", "4c", 0.221, 0.4433, 0.3507], ["H", "4c", 0.2414, 0.7671, 0.2554], ["O", "4c", 0.1828, 0.4634, 0.258], ["O", "4c", 0.219, 0.8365, 0.484]], "relaxed_in": "r²SCAN+rVV10", "starting_structure": "a measured one from the Crystallography Open Database"}, "ground_state": {"method": "r²SCAN+rVV10", "program": "our DFT code", "energy_above_hull_meV_per_atom": 138, "magnetic_order": "none"}, "notes_on_the_results": {"notes": ["The basins leave out 4% of the cell, where the density is under 0.001 electrons per bohr³.", "The remaining notes are on the crystal's structure and ground state.", "Its volume ends 7% smaller than in the measured structure from which it began. The calculation leaves out thermal and zero-point expansion."]}, "run_times": {"this_property": ["Our DFT code, r²SCAN+rVV10 single point with Bader charges (62 atoms, 80 k-points): 45 s on 16 vCPUs (Intel Xeon)."]}}